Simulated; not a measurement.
{"formula": "Ac2MoSbO8", "space_group": "P-1", "property": "refractive index and optical absorption", "method": {"name": "r²SCAN+U by independent particles, moved to HSE06's gap, without excitons, local fields, phonons or spin–orbit coupling", "program": "dft", "known_error": "We have no test on magnets, and in our tests on 54 other crystals with direct gaps over 1.2 eV, it missed the refractive index measured below the gap by 3% on average."}, "notes": ["In a magnet one shift for all transitions is crude, and those within an ion's own shell, which colour many such crystals, are missing. If p, d or f levels of Sb form a band edge, spin–orbit coupling mixes them, which can brighten a weak or forbidden transition, though not one that parity forbids, and can shrink the spread between polarisations.", "Spin–orbit coupling, which is left out, may change the gap and this spectrum.", "The onsets share the error of HSE06's gap. In our one test on a magnet of a 4d or 5d metal HSE06's gap was about 2 eV wider than the measured one, and in 44 magnetic insulators of 3d metals it missed by 0.7 eV on average.", "The remaining notes are on the crystal's structure and ground state.", "The gap in r²SCAN+U may be too narrow, but a U on Mo or W can also open a gap in a crystal that is really a metal.", "r²SCAN+U can choose the wrong magnetic order, or give one to a crystal that really has none.", "A U can give moments to a compound with one d electron that really has none, as it does the metal SrVO₃, and VO₂, whose ions really pair."], "caution": "Some of these results are doubtful; see the notes after them.", "values": {"refractive_index_at_long_wavelengths": 2.08, "electronic_permittivity": 4.32, "refractive_index_at_589_nm": 2.17, "refractive_index_at_589_nm_by_polarisation": {"at 23° from a": 2.02, "at 7° from c": 2.19, "at 44° from b": 2.29}, "birefringence_at_long_wavelengths": 0.214, "birefringence_at_589_nm": 0.269, "abbe_number": 14, "onset_of_direct_absorption_at_1_per_μm_eV": 2.98, "onset_above_band_gap_eV": 0.33, "onset_of_direct_absorption_at_10_per_μm_eV": 3.72, "direct_absorption_at_589_nm_per_μm": 0, "efficiency_of_an_ideal_solar_cell_0.5_μm_thick_by_direct_absorption_percent": 4.4}, "structure": {"cell": {"a": 5.645, "b": 6.179, "c": 6.199, "alpha": 77.38, "beta": 76.85, "gamma": 68.01}, "sites": [["Ac", "2i", 0.3873, 0.3442, 0.8006], ["Mo", "1a", 0, 0, 0], ["Sb", "1b", 0, 0, 0.5], ["O", "2i", 0.1868, 0.0846, 0.6916], ["O", "2i", 0.2092, 0.0729, 0.1858], ["O", "2i", 0.2306, 0.6869, 0.0181], ["O", "2i", 0.2541, 0.6832, 0.5164]], "relaxed_in": "r²SCAN+U (U = 2.7 eV on Mo)", "starting_structure": "a calculated one from the Alexandria database"}, "ground_state": {"method": "r²SCAN+U", "program": "dft", "energy_above_hull_meV_per_atom": 79, "magnetic_order": "antiferromagnetic"}, "notes_on_the_results": {"notes": ["Every transition is moved up by 0.11 eV, which makes the least direct gap 2.78 eV, as in HSE06. The band gap in HSE06 is 2.65 eV, and without phonons nothing is absorbed between the two.", "The transition across r²SCAN+U's least direct gap is forbidden or nearly so: its Kane energy 2|p|²/m is under 0.01 eV. The first transition at that point whose mean Kane energy is 1 eV or more lies 2.69 eV higher.", "Some polarisation reaches 1 per μm at 2.96 eV, and at 3.51 eV all of them do, a spread of 0.55 eV. The first polarisation lies at 9° from c and the last at 21° from a, 75° apart. In between, the strongest absorption falls back to 0.35 per μm, at 3.27 eV.", "Up to 10 eV, the mean ε₂, smoothed by 0.1 eV, has peaks of 0.57 at 3.1 eV, 3.3 at 4.6 eV and 4.8 at 9.1 eV.", "Sunlight (AM1.5G) offers 4.5 mA/cm² above the band gap of 2.65 eV, of which a film 500 nm thick on a mirror, with no reflection at its front, absorbs 2.0 by direct transitions. With only the radiative loss of a perfect absorber with that gap, a film's efficiency would be 4.4%.", "HSE06 can hold up moments and open a false gap in a compound of a 4d or 5d metal that is really a metal, as many ruthenates and molybdates are."]}, "run_times": {"this_property": ["HSE06 single point with band energies, 2 runs (24 atoms, 12 k-points, bands at 3 k-points, spin-polarised): 22 to 28 s each on 32 vCPUs (AMD EPYC).", "PBEsol+U single point, 2 runs (24 atoms, 8 k-points, spin-polarised): 42 to 47 s each on 4 vCPUs (Intel Xeon).", "PBEsol+U search for the lowest filling of the orbitals (24 atoms, 8 k-points, spin-polarised, light settings): 51 s on 4 vCPUs (Intel Xeon).", "r²SCAN+U single point with independent-particle optics, 2 runs (24 atoms, 105 k-points, spin-polarised): 2.3 min (1 k-point for the optics, 98 empty bands) and 64 min (137 empty bands, k·p interpolation between the k-points) on 16 vCPUs (Intel Xeon).", "Together these used 18 vCPU-hours."]}}